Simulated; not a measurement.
{"formula": "Ca2InGa3Al4", "space_group": "P-4m2", "property": "orbital make-up of the electronic states", "method": {"name": "r²SCAN, with Löwdin's projections of the states", "program": "our DFT code", "known_error": "In our tests on 61 crystals, our DFT code and VASP agreed within 0.05 eV on a centre and 1 point on a share nine times in ten, but another choice of orbitals often changes a share by 10 to 60% of itself, and typically moves a centre by 0.1 eV, or by 0.3 for an early metal's d and 0.7 for a metal's p."}, "notes": ["Our DFT code projects the states on free atoms' orbitals, made orthogonal by Löwdin's method, and our own script averages over energy, so counts and shares are approximate.", "A shell's centre is the mean energy of the middle 80% of its filled states, over all its element's atoms, and its marks are the means around their 10% and 90% points. Its count includes its share of the bonds, so a formally empty shell has one too.", "Energies are from the Fermi level, and states are counted down to −17 eV. A shell may have gaps between its marks, so its centre is a mean and needn't be a level. Weight in a distant band can pull a mark far out, and the centre too.", "Densities of states are of both spins, and are converged to about 5%, except beside narrow peaks and in dips. Those at the Fermi level are averaged over about 0.1 eV, so beside a steep edge they take in its tail.", "The rest of the states lies in shells that aren't named, such as most elements' outer s, or in no orbital, as between the atoms. Most metals' empty p shells aren't projected on, so their neighbours' counts and shares take in part of that weight.", "The empty d shell of Ca is projected on for the shares, and not for the counts.", "The d shell of Ca is wide enough to take in part of the neighbours' states, so its weight at the Fermi level can be too high.", "These states are calculated without spin–orbit coupling, which would split In 5p."], "structure": {"cell": {"a": 4.385, "c": 10.954}, "sites": [["Ca", "2g", 0, 0.5, 0.2549], ["In", "1a", 0, 0, 0], ["Ga", "1b", 0.5, 0.5, 0], ["Ga", "2g", 0, 0.5, 0.6315], ["Al", "1c", 0.5, 0.5, 0.5], ["Al", "1d", 0, 0, 0.5], ["Al", "2g", 0, 0.5, 0.8572]], "relaxed_in": "r²SCAN", "starting_structure": "a calculated one from the Alexandria database"}, "values": {"filled_shells": {"In 5s": {"electrons_per_atom": 1.0, "centre_eV": -6.3, "lower_mark_eV": -9.8, "upper_mark_eV": -1.7}, "In 5p": {"electrons_per_atom": 2.3, "centre_eV": -3.78, "lower_mark_eV": -8.3, "upper_mark_eV": -1.0}, "Ga 4s": {"electrons_per_atom": 1.1, "centre_eV": -7.0, "lower_mark_eV": -9.8, "upper_mark_eV": -2.5}, "Ga 4p": {"electrons_per_atom": 2.6, "centre_eV": -3.31, "lower_mark_eV": -7.0, "upper_mark_eV": -0.9}, "Al 3p": {"electrons_per_atom": 2.2, "centre_eV": -3.77, "lower_mark_eV": -8.5, "upper_mark_eV": -1.0}}, "states_at_the_fermi_level_per_eV_per_atom": 0.25, "mean_states_per_eV_per_atom_in_ranges_from_the_fermi_level": {"−1.5 to 0 eV": 0.28, "−0.3 to 0 eV": 0.25, "0 to 0.3 eV": 0.19, "0 to 1.5 eV": 0.41}, "shares_at_the_fermi_level_percent": {"Al 3p": 26, "Ga 4p": 25, "Ca 3d": 15, "Ga 4s": 8, "In 5p": 7, "In 5s": 2, "the rest": 17}, "states_at_the_fermi_level_per_eV_per_atom_of_its_element": {"Ca 3d": 0.19, "In 5s": 0.062, "In 5p": 0.17, "Ga 4s": 0.066, "Ga 4p": 0.21, "Al 3p": 0.17}}, "ground_state": {"method": "r²SCAN", "program": "our DFT code", "energy_above_hull_meV_per_atom": 73, "magnetic_order": "none"}, "notes_on_the_results": {"notes": ["Within 1.5 eV of the Fermi level the density of states, per eV and atom and averaged over about 0.1 eV, is highest (0.57) at the upper end of that range. Within 1.5 eV of the Fermi level it is lowest (0.16) at +0.25 eV."]}, "run_times": {"this_property": ["Our DFT code, r²SCAN single point with density of states, 2 runs (10 atoms, 256 k-points, 1,350-point k-mesh for the density of states): 22 to 25 s each on 16 vCPUs (AMD EPYC).", "Of these, the runs added for the analysis of the shells (methods run: r²SCAN) used 5.9 vCPU-minutes.", "Of these, the runs added for the analysis of the Fermi level (methods run: r²SCAN) used 6.7 vCPU-minutes.", "A calculation may also rest on runs that weren't added for it."]}}